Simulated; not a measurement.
{"formula": "Li2IrO3", "space_group": "C2/m", "property": "the optical frequencies, with the atoms that move in each", "method": {"name": "lattice dynamics at Γ, starting from the crystal as relaxed in vdW-DF2", "program": "VASP 6.6.1", "run_in": "vdW-DF2", "as_run": ["VASP calculated the vibrations at Γ from displacements in vdW-DF2, for the relaxed crystal."], "in_general": "The harmonic frequencies at the zone centre of the primitive cell are calculated in the ground state's own method and magnetic order, for a metal or an insulator. They leave out the longitudinal shift, anharmonicity and the rest of the zone, so they can't show that a crystal is stable. Against 15 or more crystals' measurements, r²SCAN's and HSE06's highest frequency was typically 2 or 3% off, more if soft. Our DFT code gives the force constants, or VASP the forces on displaced atoms, from which our own scripts take them. The scripts impose the crystal's symmetry and the acoustic sum rule, and find the modes.", "caveats": ["An imaginary frequency means that in vdW-DF2 the crystal would distort along that vibration."]}, "notes": ["VASP calculated the vibrations at Γ from displacements in vdW-DF2, for the relaxed crystal."], "caution": "Some of these results are doubtful; see the notes after them.", "values": {"lowest_optical_vibration_at_Γ_in_cm⁻¹": -100, "highest_vibration_at_Γ_without_the_longitudinal_shift_in_cm⁻¹": 613}, "structure": {"cell": {"a": 5.451, "b": 8.66, "c": 5.328, "beta": 111.5}, "sites": [["Li", "2a", 0, 0, 0], ["Li", "2d", 0, 0.5, 0.5], ["Li", "4g", 0, 0.3385, 0], ["Ir", "4h", 0, 0.1559, 0.5], ["O", "4i", 0.2589, 0, 0.7654], ["O", "8j", 0.254, 0.1736, 0.2783]], "relaxed_in": "vdW-DF2", "starting_structure": "a calculated one from the Open Quantum Materials Database"}, "notes_on_the_results": {"notes": ["Optical vibrations at Γ in cm⁻¹, each with the element that has the largest share of its kinetic energy: 100i (95% Li), 109 (54% Li), 136 (94% Li), 170 (60% O), 191 (55% Ir), 194 (95% Li), 196 (61% Ir), 212 (68% O), 231 (88% Ir), 262 (88% O), 264 (60% O), 290 (64% Li), 302 (85% Li), 324 (67% Li), 345 (87% O), 361 (81% Li), 362 (70% Li), 368 (83% Li), 387 (87% O), 391 (95% Li), 413 (82% Li), 425 (93% O), 438 (72% O), 444 (76% O), 465 (94% O), 468 (99% O), 475 (97% O), 479 (85% O), 491 (73% O), 502 (94% O), 530 (94% O), 578 (89% O), 613 (99% O). In a polar crystal these are the transverse frequencies.", "An imaginary frequency means that in vdW-DF2 the crystal would distort along that vibration. Moving the atoms along the vibration at 100i cm⁻¹ would lower the space group to Cm.", "By site, the lowest vibration's kinetic energy is 63% Li3 and 26% Li1.", "With an imaginary vibration, no element's frequency in step with its copies is given, nor the root mean square of all."]}, "run_times": {"this_calculation": ["VASP, vdW-DF2 forces in one displaced cell for Γ phonons, 20 runs (12 atoms, 360 k-points): 1.8 to 6.1 min each on 16 vCPUs, summing to 71 min."]}}